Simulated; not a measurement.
{"formula": "CsCuCdCl6", "space_group": "P312", "property": "relaxed structure and formation energy", "method": {"name": "r²SCAN+rVV10", "program": "dft"}, "notes": ["A learned potential took the relaxation's first steps, and DFT finished it. No distortion of lower symmetry was looked for, except any that an order of spins or orbitals brings, so the crystal may be unstable against one.", "The hull is built from a list of measured and predicted phases of these elements, in the same method. Most of those were relaxed by a learned potential and then loosely by DFT, which in a few left the potential's cell as it was.", "In our tests the cohesive energies of 22 transition metals missed by 0.4 eV per atom on average, and a compound carries its elements' errors in proportion.", "The formation energy is relative to bcc Cs, fcc Cu, hcp Cd and Cl₂ molecules.", "Our list of phases has no other structure of this formula, so none was compared.", "Its gap is called direct or indirect in the zone of the magnetic cell, which is twice as large as the crystal's primitive cell and folds its bands.", "Without a U, the gap in r²SCAN+rVV10 of a compound with moments on an open d shell can be several times too narrow.", "r²SCAN+rVV10 can choose the wrong magnetic order, or give one to a crystal that really has none."], "caution": "Some of these results are doubtful; see the notes after them.", "values": {"formation_energy_eV_per_atom": -1.245, "energy_above_hull_meV_per_atom": 81, "cohesive_energy_eV_per_atom": 2.81, "band_gap_eV": 0.92, "gap_is_direct": false, "least_direct_gap_eV": 0.94, "density_g_per_cm3": 3.12, "volume_Å3_per_atom": 30.8, "magnetic_order": "antiferromagnetic", "kind_of_order_is_decided_in_this_method": false, "net_moment_μB_per_formula_unit": 0.0, "dimensions_of_bonding": 3, "is_polar": false, "nearest_neighbours_Å": {"Cu–Cl": 2.35, "Cd–Cl": 2.61, "Cs–Cl": 3.41}, "neighbours": {"Cs": "6 Cl at 3.41 Å", "Cu": "6 Cl at 2.35 Å [CuCl₆ octahedron, angles 88 to 95°]", "Cd": "6 Cl at 2.61 Å [CdCl₆ octahedron, angles 78 to 95°]", "Cl": "1 Cu at 2.35 Å, 1 Cd at 2.61 Å (Cu–Cl–Cd 97°) and 1 Cs at 3.41 Å"}, "shortest_distances_of_other_pairs_Å": {"Cu–Cd": 3.72}, "lowest_mixture_of_other_formulas": [{"formula": "CsCdCl3", "space_group": "P6_3/mmc", "share_of_atoms": 0.556, "formation_energy_eV_per_atom": -1.864, "structure_is_from": "the Materials Project"}, {"formula": "CuCl2", "space_group": "C2/m", "share_of_atoms": 0.333, "formation_energy_eV_per_atom": -0.804, "structure_is_from": "the Materials Project"}, {"formula": "Cl2", "space_group": "Cmce", "share_of_atoms": 0.111, "formation_energy_eV_per_atom": -0.207, "structure_is_from": "the Materials Project"}], "energy_above_that_mixture_meV_per_atom": 81}, "structure": {"cell": {"a": 6.446, "c": 7.704}, "sites": [["Cs", "1a", 0, 0, 0], ["Cu", "1d", "1/3", "2/3", 0.5], ["Cd", "1f", "2/3", "1/3", 0.5], ["Cl", "6l", 0.031, 0.3808, 0.3198]], "relaxed_in": "r²SCAN+rVV10", "before_relaxation": {"source": "a calculated one from the Alexandria database", "space_group": "P312", "cell": {"a": 6.62, "c": 7.745}, "sites": [["Cs", "1a", 0, 0, 0], ["Cu", "1d", "1/3", "2/3", 0.5], ["Cd", "1f", "2/3", "1/3", 0.5], ["Cl", "6l", 0.031, 0.3906, 0.3176]]}}, "notes_on_the_results": {"notes": ["Through its 6 Cl, Cu shares edges with 3 Cd. Through its 6 Cl, Cd shares edges with 3 Cu. That count leaves out Cs.", "The magnetic order is undecided, since the lowest states are too close to rank with confidence.", "The gap depends on the order: in r²SCAN+rVV10 and on the same k-points, another state, with a net moment of 2.0 μB per formula unit, has a gap that is 0.05 eV narrower."], "on_the_method": {"known_error": "On compounds with a large volume per atom in our tests, it missed measured formation enthalpies by 0.06 eV per atom and volumes by 1.7% on average. Its competing phases and elements may have used any of our builds. Put on one zero, their energies agreed within 0.13 meV per atom in nine of ten, but about one magnetic run in fifty ended in another state."}}, "run_times": {"relaxation_and_ground_state": ["The learned potential PET-MAD, first guess at the structure, which DFT may not use (9 atoms): 9 s on 4 vCPUs (Intel Xeon).", "r²SCAN+rVV10 single point, 5 runs (9 atoms): from 7 s (100 k-points, spin-polarised, light settings) to 19 s (48 k-points, spin-polarised) on 4 vCPUs, summing to 67 s.", "r²SCAN+rVV10 single point, 6 runs (spin-polarised): from 7 s (18 atoms, 50 k-points, light settings) to 27 s (18 atoms, 48 k-points, light settings) on 16 vCPUs (Intel Xeon), summing to 1.7 min.", "r²SCAN+rVV10 relaxation (9 atoms, 81 k-points, spin-polarised, 5 steps): 24 s on 16 vCPUs (Intel Xeon).", "r²SCAN+rVV10 single point with band energies, 3 runs (18 atoms, 96 k-points, spin-polarised): from 43 s (bands at 12 k-points) to 72 s (bands at 55 k-points) on 16 vCPUs (Intel Xeon), summing to 2.7 min.", "Together these used 82 vCPU-minutes."]}}